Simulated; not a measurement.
{"formula": "Rb2PdI2Br2", "space_group": "Pmm2", "property": "spin–orbit splittings at the band edges", "method": {"name": "r²SCAN with spin–orbit coupling", "program": "dft", "known_error": "In our tests on 11 semiconductors with no atom heavier than tellurium, r²SCAN's split-off energies were typically 5% under the measured ones (in Carrier and Wei, arXiv:cond-mat/0403409), while its gaps are usually too narrow, and its spin splittings have had only one test against measurement (Sakano et al., arXiv:1205.3005)."}, "notes": ["The bands, and so the gap, were made self-consistent with spin–orbit coupling, with no atom moved.", "Coordinates of k are in the reciprocal axes of the conventional cell.", "The remaining notes are on the crystal's structure and ground state.", "In our tests on compounds of Rh, Ir, Pd, Pt or Au with oxygen or a halogen, the gap in r²SCAN+rVV10 was typically 30 to 50% narrower than HSE06's, which may itself be too wide.", "With spin–orbit coupling a gap in r²SCAN+rVV10 is usually too narrow, so it needn't be nearer the real one than the gap without."], "structure": {"cell": {"a": 4.578, "b": 7.801, "c": 7.794}, "sites": [["Rb", "1a", 0, 0, 0], ["Rb", "1b", 0, 0.5, 0.4391], ["Pd", "1c", 0.5, 0, 0.4709], ["I", "2h", 0.5, 0.2363, 0.7071], ["Br", "2h", 0.5, 0.2262, 0.2439]], "relaxed_in": "r²SCAN+rVV10", "starting_structure": "a calculated one from the Open Quantum Materials Database"}, "values": {"r²SCAN_gap_without_the_coupling_eV": 1.21, "r²SCAN_gap_with_the_coupling_eV": 1.1, "valence_top_at": "Γ", "conduction_bottom_at": "zone-boundary point k = (0, 0.5, 0.5)", "valence_spin_splitting_meV": 0, "valence_spin_splitting_coefficient_α_eV_Å": "under 0.05", "conduction_spin_splitting_meV": 0, "conduction_spin_splitting_coefficient_α_eV_Å": "under 0.05"}, "ground_state": {"method": "r²SCAN+rVV10", "program": "dft", "energy_above_hull_meV_per_atom": 46, "magnetic_order": "none"}, "notes_on_the_results": {"notes": ["Without the coupling, neither edge is a threefold level that lies clear of the other bands, so no split-off energy is given.", "Spins at the valence edge: the band's two branches lie within 1 meV of each other. Near Γ they have no splitting that is linear in k, or one with a coefficient under 0.05 eV Å. The fit gives about 0.039, which is too small to be resolved here.", "Spins at the conduction edge: the band's two branches lie within 1 meV of each other. Near the zone-boundary point k = (0, 0.5, 0.5) they have no splitting that is linear in k, or one with a coefficient under 0.05 eV Å. The fit gives about 0.013, which is too small to be resolved here."]}, "run_times": {"this_property": ["r²SCAN single point, 2 runs (7 atoms): 12 s (45 k-points) and 24 s (128 k-points) on 4 vCPUs (Intel Xeon).", "r²SCAN single point with band energies, 4 runs (7 atoms, 45 k-points): from 12 s (bands at 8 k-points) to 27 s (bands at 72 k-points) on 4 vCPUs (Intel Xeon), summing to 72 s.", "r²SCAN+SOC single point with band energies (7 atoms, 45 k-points, with a search for the band edges over many further k-points): 38 s on 16 vCPUs (Intel Xeon).", "Together these used 17 vCPU-minutes."]}}